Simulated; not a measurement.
{"formula": "RbK2Mn2F7", "space_group": "I4/mmm", "property": "Bader charges", "method": {"name": "r²SCAN+U (U = 1.7 eV on Mn), with Bader's analysis of the density", "program": "our DFT code", "known_error": "In our tests on over 100 crystals, our DFT code's and VASP's mean charges of an element differed by 0.01 e in the median, and by about 0.3 e at most, in perchlorates, where our DFT code's match a calculation with all the electrons."}, "notes": ["A Bader charge is not an oxidation state: in a salt it's usually smaller, and in an alloy it also counts how the atoms share the space.", "Our own script averages the atoms' charges, and gives any maximum of the density on a bond between two like atoms of a non-metal or metalloid to those atoms.", "The remaining notes are on the crystal's structure and ground state.", "In our tests on five chlorides and bromides, the gap in r²SCAN with a U was up to 1.5 eV too narrow. We have tested no fluoride, whose gap may be several eV too narrow.", "r²SCAN+U can choose the wrong magnetic order, or give one to a crystal that really has none."], "structure": {"cell": {"a": 4.213, "c": 21.635}, "sites": [["Rb", "2a", 0, 0, 0], ["K", "4e", 0, 0, 0.1855], ["Mn", "4e", 0, 0, 0.4008], ["F", "2b", 0, 0, 0.5], ["F", "4e", 0, 0, 0.3044], ["F", "8g", 0, 0.5, 0.0986]], "relaxed_in": "r²SCAN+U (U = 1.7 eV on Mn)", "starting_structure": "a calculated one from the Materials Project"}, "values": {"mean_charges_e": {"Rb": 0.9, "K": 0.89, "Mn": 1.63, "F": -0.85}, "mean_basin_volumes_Å3": {"Rb": 23.0, "K": 19.9, "Mn": 9.6, "F": 15.5}}, "ground_state": {"method": "r²SCAN+U", "program": "our DFT code", "energy_above_hull_meV_per_atom": 0, "magnetic_order": "antiferromagnetic"}, "run_times": {"this_property": ["Our DFT code, r²SCAN+U single point with Bader charges (24 atoms, 100 k-points, spin-polarised): 28 s on 16 vCPUs (AMD EPYC)."]}}